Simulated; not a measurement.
{"formula": "Mg16GaAl12", "space_group": "R3m", "property": "orbital make-up of the electronic states", "method": {"name": "r²SCAN, with Löwdin's projections of the states", "program": "our DFT code", "known_error": "In our tests on 61 crystals, our DFT code and VASP agreed within 0.05 eV on a centre and 1 point on a share nine times in ten, but another choice of orbitals often changes a share by 10 to 60% of itself, and typically moves a centre by 0.1 eV, or by 0.3 for an early metal's d and 0.7 for a metal's p."}, "notes": ["Our DFT code projects the states on free atoms' orbitals, made orthogonal by Löwdin's method, and our own script averages over energy, so counts and shares are approximate.", "A shell's centre is the mean energy of the middle 80% of its filled states, over all its element's atoms, and its marks are the means around their 10% and 90% points. Its count includes its share of the bonds, so a formally empty shell has one too.", "Energies are from the Fermi level, and states are counted down to −17 eV. A shell may have gaps between its marks, so its centre is a mean and needn't be a level. Weight in a distant band can pull a mark far out, and the centre too.", "Densities of states are of both spins, and are converged to about 5%, except beside narrow peaks and in dips. Those at the Fermi level are averaged over about 0.1 eV, so beside a steep edge they take in its tail."], "caution": "Some of these results are doubtful; see the notes after them.", "values": {"filled_shells": {"Ga 4s": {"electrons_per_atom": 1.5, "centre_eV": -5.37, "lower_mark_eV": -9.4, "upper_mark_eV": -1.1}, "Ga 4p": {"electrons_per_atom": 2.4, "centre_eV": -3.51, "lower_mark_eV": -7.7, "upper_mark_eV": -0.7}, "Al 3p": {"electrons_per_atom": 3.0, "centre_eV": -3.3, "lower_mark_eV": -6.7, "upper_mark_eV": -0.9}}, "states_at_the_fermi_level_per_eV_per_atom": 0.35, "mean_states_per_eV_per_atom_in_ranges_from_the_fermi_level": {"−1.5 to 0 eV": 0.34, "−0.3 to 0 eV": 0.3, "0 to 0.3 eV": 0.37, "0 to 1.5 eV": 0.42}, "shares_at_the_fermi_level_percent": {"Al 3p": 38, "Ga 4p": 4, "Ga 4s": 1, "the rest": 56}, "states_at_the_fermi_level_per_eV_per_atom_of_its_element": {"Ga 4s": 0.13, "Ga 4p": 0.41, "Al 3p": 0.32}}, "structure": {"cell": {"a": 14.686, "c": 9.132}, "sites": [["Mg", "3a", 0, 0, 0], ["Mg", "9b", 0.0988, 0.9012, 0.4917], ["Mg", "9b", 0.116, 0.884, 0.8851], ["Mg", "9b", 0.2004, 0.7996, 0.1145], ["Mg", "18c", 0.0399, 0.3603, 0.3605], ["Ga", "3a", 0, 0, 0.3131], ["Al", "9b", 0.2085, 0.7915, 0.6053], ["Al", "9b", 0.2706, 0.7294, 0.3702], ["Al", "18c", 0.0009, 0.1846, 0.1815]], "relaxed_in": "r²SCAN", "starting_structure": "a calculated one from the Alexandria database"}, "ground_state": {"method": "r²SCAN", "program": "our DFT code", "energy_above_hull_meV_per_atom": 20, "magnetic_order": "none"}, "notes_on_the_results": {"notes": ["Within 1.5 eV of the Fermi level the density of states, per eV and atom and averaged over about 0.1 eV, is highest (0.49) at +0.45 eV. Within 1.5 eV of the Fermi level it is lowest (0.25) at −0.50 eV.", "The rest of the states lies in shells that aren't named, such as most elements' outer s, or in no orbital, as between the atoms. At the Fermi level it is so large that the named shells are a poor description. Most metals' empty p shells aren't projected on, so their neighbours' counts and shares take in part of that weight.", "The remaining notes are on the crystal's structure and ground state.", "Another structure of this formula, one from the Materials Project in space group Cm, lies 7 meV per atom below the crystal."]}, "run_times": {"this_property": ["Our DFT code, r²SCAN single point with density of states (29 atoms, 5×5×5 k-mesh, 9×9×9 k-mesh for the density of states): 66 s on 16 vCPUs (AMD EPYC)."]}}